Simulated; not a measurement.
{"formula": "Fe2IrAl", "space_group": "F-43m", "property": "optical response and colour of a metal", "method": {"name": "r²SCAN", "program": "dft", "known_error": "In our tests on 21 metals, its reflectance near 633 nm missed the measured one by 4 percentage points in the median, but by 19 to 28 in copper, TiN and AuAl₂, and in an earlier test by 38 in VN."}, "notes": ["The spectrum is that of independent particles, without local fields or spin–orbit coupling. The free electrons' damping isn't calculated, but taken as 0.1 eV. The transitions between bands are smeared by 0.1 eV, and their lifetimes, which would smooth peaks and dips, are left out.", "A reflectance is a flat surface's at normal incidence, and the colour is that of its mirror reflection in daylight. They and ε are means over polarisations. The film is free-standing and has that mean ε, and the sunlight is AM1.5G. The sphere is far smaller than the wavelength, and a value for a range is a mean over photon energy. The dip is the lowest clear local minimum from 390 to 750 nm, and its place is only rough.", "These are the figures of the magnetic order that is given, and can change much with that order. The plasma energy and colour can be far off if the moments are false.", "The lowest plasmon is taken as the first energy at which ε₁ rises through zero with an ε₂ under 2, or under 5 if that zero is sharp. The strongest peak of energy loss can lie far higher. Over 8 eV ε₁ often grazes zero, so the plasmon can be many eV wide, and another zero could have counted. Its energy hasn't been tested against measurement.", "The remaining notes are on the crystal's structure and ground state.", "r²SCAN puts the magnetic metals Cr, Fe and Co too low in energy beside many of their compounds, so one that has been made can seem unstable, most of all where that element is among its competing phases.", "r²SCAN can give a metal moments that are too large, or that the real one lacks, and can choose the wrong order."], "structure": {"cell": {"a": 5.894}, "sites": [["Fe", "4a", 0, 0, 0], ["Fe", "4c", 0.25, 0.25, 0.25], ["Ir", "4b", 0.5, 0.5, 0.5], ["Al", "4d", 0.75, 0.75, 0.75]], "relaxed_in": "r²SCAN", "starting_structure": "a calculated one from the Open Quantum Materials Database"}, "values": {"unscreened_plasma_energy_of_free_electrons_eV": 5.34, "lowest_plasmon_eV": 20.41, "interband_onset_eV": null, "reflectance_percent": {"450 nm": 46, "550 nm": 60, "633 nm": 62, "650 nm": 62}, "permittivity_at_633_nm": {"ε1": -2.4, "ε2": 31}, "dip_in_reflectance": {"wavelength_nm": 430, "reflectance_percent": 44}, "interband_ε2": {"0.5 eV": 33, "0.75 eV": 23, "1 eV": 16, "1.25 eV": 16, "1.5 eV": 19, "2 eV": 29, "3 eV": 16, "5 eV": 8.6}, "plasmonic_quality_−ε1/ε2_at_633_nm": 0.08, "colour_CIELAB": {"L*": 81, "a*": -1, "b*": 11, "C*": 11}, "sunlight_absorbed_by_an_opaque_piece_percent": 42, "daylight_through_a_10_nm_film_percent": 20, "absorption_of_a_small_sphere_in_water_um2_per_um3": {"400 to 700 nm": 14, "700 to 1350 nm": 5.5}, "mean_interband_ε2_from_800_to_2500_nm": 20}, "ground_state": {"method": "r²SCAN", "program": "dft", "energy_above_hull_meV_per_atom": 93, "magnetic_order": "ferromagnetic"}, "notes_on_the_results": {"notes": ["The mean ε₁ first rises through zero at 1.17 eV, but with an ε₂ of 16 that is too damped to count as a plasmon. The lowest zero that is sharp, or has little loss, is the plasmon at 20.41 eV.", "Up to 8 eV, the mean ε₂ of the transitions between bands has local peaks of 34 at 1.8 eV and 19 at 3.2 eV. It is already over 1 at 0.3 eV, the lowest energy that is looked at, so no onset is given. A clear window, in which it stays under 1 just above the plasmon, is looked for only where the plasmon lies under 5 eV.", "Between 0.5 and 5 eV, a small sphere of it in water absorbs with its most prominent peak at 2.72 eV, where its cross-section for each volume is 22 μm² per μm³ and ε is −0.74 + 13i. By 5 eV that cross-section has risen further, to 55. The sphere's plasmon needs ε₁ near −3.5 and a small ε₂."]}, "run_times": {"this_property": ["r²SCAN single point with independent-particle optics (4 atoms, 16×16×16 k-mesh, 63 bands, k·p interpolation between the k-points, spin-polarised): 49 s on 4 vCPUs (AMD EPYC)."]}}